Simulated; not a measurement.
{"step": "CHC* → C2* + H*", "face": "PtSi(011)", "about": "Part of a network of reactions for the thermal atomic layer deposition of PtSi on itself. The slab was cut from the crystal at rev-vdW-DF2's lattice (a = 5.657, b = 3.626, c = 5.967 Å), and is 8.2 Å thick, with its lowest 50% of atoms held and Si outermost. In rev-vdW-DF2 it had the lowest surface energy of 37 endings of 9 low-index faces that aren't polar, each in its smallest cell, at chemical potentials midway between those of the film's equilibria with its two neighbouring solids. In rev-vdW-DF2's tests of this slab with Cl, CO and an adatom, a finer k-mesh than the energies' moved an energy of adsorption by up to 0.02 eV (1.4%), and more held layers by 0.11 eV (9.7%), where the percentages are of those energies' mean size.", "method": "Plane-wave PAW DFT in our DFT code. rev-vdW-DF2 made the structures and vibrations, from starts that learned potentials proposed, and r²SCAN+rVV10, optB88-vdW and RPBE are single points on those structures. optB88-vdW is close kin to rev-vdW-DF2, so their agreement shows little, and RPBE has no dispersion, so it binds large fragments too weakly. A star marks what is adsorbed. Each fragment is alone in its cell on a clean face, where a film that grows is crowded and rough. Energies are electronic, with no zero-point energy unless they say so. The slab is Pt48Si48, with its lowest 48 atoms held, in a cell of 1.58 nm² by 25 Å, with a dipole correction. Its k-mesh is 2×2 shifted for structures and 2×2 shifted for energies, which are extrapolated from a Gaussian smearing of 0.2 eV. Each energy had a search for lower electronic states. rev-vdW-DF2's also tested for a magnet, and the other methods have spin only where it found one. Wavenumbers are with the slab held still, so by the reduced mass the stretch of a bond to one of its atoms is too low, by up to about half where that atom is much the lighter. Reactants and products are each at their lowest found, and apart, from runs that aren't among those timed here. Atoms count as bonded within 1.22 times the sum of their covalent radii plus 0.1 Å, and hollows of different stacking aren't told apart.", "search": "The learned potential PET-MAD began 18 scans and 40 guesses with the bonds half made, and refined the lowest, which it also tried at 24 other places. Another learned potential climbed from 32 copies of the lowest tops. DFT tried 3 of the lowest paths, and a lower one may exist. Moves between sites and conformers are taken to be faster than the step. One calculator jumped between all these structures, which is the likely cause of any warning on its trajectory's energy.", "known_errors": ["Against 15 barriers of small molecules on Ru, Rh, Ir and NiAl, derived from measurements (three are those of functionals that match molecular beams, one of them RPBE), the mean absolute error was 0.41 eV (46% of the mean size) in rev-vdW-DF2, 0.50 (55%) in r²SCAN+rVV10, 0.35 (39%) in optB88-vdW and 0.16 (18%) in RPBE. On average rev-vdW-DF2 put the 7 from the gas 0.56 eV (77%) too low, the 5 splittings on the surface 0.29 eV (31%) too low and the 3 recombinations 0.28 eV (22%) too high. In rev-vdW-DF2, 29 differences between them of over 0.2 eV (0.87 on average) were 58% off, and 86% had the right sign. So rev-vdW-DF2 missed our pass mark (0.2 eV and 25%, with differences under 50% off and 85% right in sign). RPBE met it. Trends between faces are barely tested. No measured case had a halogen, a precursor or a large ligand, or was on Mo or a silicide.", "A random 162 steps were searched again on PET-MAD alone, about three times as hard and from another seed. In rev-vdW-DF2 its top was over 0.1 eV lower (about 14% of a typical barrier) in 24, and that much higher in 11. Only 10 of the lower ones were converged saddles that lead to the products, and those were at most 0.5 eV lower.", "As a test of the program alone, VASP made r²SCAN+rVV10 single points on the same structures for 1099 steps of smaller fragments without spin. Its barriers differed from our DFT code's by a mean 0.004 eV (0.6% of their mean size), and by at most 0.03."], "outcome": "The top is a saddle that was converged on DFT's forces, with a negative curvature along its mode. DFT relaxations from its two sides gave the structures before and after it. Those could stop at 0.05 eV/Å, so either may be a shelf and no true minimum.", "top_above_the_reactants_eV": {"rev-vdW-DF2": 1.98, "r²SCAN+rVV10": 1.98, "optB88-vdW": 2.06, "RPBE": 2.19, "range": "0.21 eV, 10% of their mean size (0.08 eV without RPBE)"}, "reaction_energy_eV": {"rev-vdW-DF2": 0.89, "r²SCAN+rVV10": 0.77, "optB88-vdW": 0.93, "RPBE": 1.04, "range": "0.27 eV, 30% of their mean size (0.16 eV without RPBE)", "signs": "agree"}, "rates": {"about": "By transition-state theory, at kT/h over the highest in free energy of the top and the two sides, with no tunnelling, diffusion or count of equivalent paths. Where two fragments meet, a constant is per site, and is to be multiplied by both coverages. The adsorbate's atoms vibrate harmonically on a rigid slab, with imaginary modes and those under 50 cm⁻¹ raised to that, which understates the entropy of what is loosely bound.", "°C": [200, 300, 400], "forward": {"rev-vdW-DF2_zero_point_change_to_the_top_eV": -0.15, "rev-vdW-DF2_prefactor_over_the_top_at_300_°C_per_s": "1.5e+12", "log10_rate_constant_per_s": {"rev-vdW-DF2": [-7.4, -4.0, -1.5], "r²SCAN+rVV10": [-7.3, -3.9, -1.5], "optB88-vdW": [-8.2, -4.6, -2.1], "RPBE": [-9.6, -5.7, -3.1], "range": [2.3, 1.8, 1.6], "range_without_RPBE": [0.9, 0.7, 0.6]}}, "backward": {"rev-vdW-DF2_zero_point_change_to_the_top_eV": -0.07, "rev-vdW-DF2_prefactor_over_the_top_at_300_°C_per_s": "6.8e+12", "log10_rate_constant_per_s": {"rev-vdW-DF2": [1.9, 3.9, 5.2], "r²SCAN+rVV10": [0.7, 2.9, 4.4], "optB88-vdW": [1.5, 3.5, 4.9], "RPBE": [1.3, 3.4, 4.8], "range": [1.2, 1.0, 0.8], "range_without_RPBE": [1.2, 1.0, 0.8]}}}, "in_rev-vdW-DF2": {"apart": {"CHC*": "C to 1 Si", "C2*": "C to 1 Si (×2)", "H*": "H to 1 Si"}, "along_the_path": {"before": {"eV_against_the_top_on_the_structures_mesh": -1.98, "parting_C2–H3_Å": 1.07, "bonded": "C to 1 Si"}, "top": {"eV_against_the_top_on_the_structures_mesh": 0.0, "parting_C2–H3_Å": 1.63, "bonded": "C to 1 Pt and 1 Si; H to 1 Si"}, "after": {"eV_against_the_top_on_the_structures_mesh": -0.34, "parting_C2–H3_Å": 3.06, "bonded": "C to 1 Pt and 1 Si; C to 1 Pt; H to 1 Si"}}, "at_the_top": {"bonds_to_the_slab_Å": {"C1–Si(s)": [1.8], "C1–Pt(s)": [2.44], "H3–Si(s)": [1.6]}, "own_bonds_Å": {"C1–C2": 1.29}, "bader_charge_e": -1.46, "bader_charges_e": {"C1": -1.0, "C2": -0.15, "H3": -0.31}, "work_function_eV": {"clean": 5.07, "with_it": 5.37}, "d_band_centre_of_the_bonded_atoms_when_clean_eV": -3.52, "largest_move_of_a_slab_atom_Å": 0.09, "wavenumbers_cm-1": "903i 133 217 274 319 545 751 1526 1688", "structure_Å": "C1 0.00 0.00 1.22; C2 -0.77 -0.93 1.65; H3 -0.19 -2.45 1.49; Pt(s) -0.83 -0.79 -0.94; Si(s) 1.21 0.43 -0.05; Si(s) 0.03 -2.95 -0.02"}}, "run_times": ["a search for a fragment's poses with the learned potential PET-MAD (99 atoms): 182 s on 16 vCPUs (AMD EPYC).", "a search for a step's saddles with the learned potential PET-MAD (99 atoms): 1,100 s on 16 vCPUs (AMD EPYC).", "rev-vdW-DF2 search for a saddle and its ends in our DFT code, with the learned potential PET-MAD choosing the steps, 2 runs (99 atoms): 609 to 1,454 s each on 16 vCPUs (AMD EPYC, Intel Xeon).", "rev-vdW-DF2 relaxation of a slab in our DFT code (96 atoms): 43 s on 16 vCPUs (AMD EPYC).", "rev-vdW-DF2 single point on a slab in our DFT code, with a search for lower electronic states, 3 runs (96 to 99 atoms): 25 to 960 s each on 16 vCPUs (AMD EPYC, Intel Xeon).", "r²SCAN+rVV10 single point on a slab in our DFT code, with a search for lower electronic states, 2 runs (96 to 99 atoms): 137 to 162 s each on 16 vCPUs (AMD EPYC).", "optB88-vdW single point on a slab in our DFT code, with a search for lower electronic states, 2 runs (96 to 99 atoms): 42 to 101 s each on 16 vCPUs (AMD EPYC, Intel Xeon).", "RPBE single point on a slab in our DFT code, with a search for lower electronic states, 2 runs (96 to 99 atoms): 25 to 100 s each on 16 vCPUs (AMD EPYC, Intel Xeon).", "searches for saddles and their ends with a learned potential, and not DFT (99 atoms): 17 s on one shared H100.", "rev-vdW-DF2 force constants of an adsorbate by finite differences in our DFT code (99 atoms): 403 s on 16 vCPUs (AMD EPYC)."]}